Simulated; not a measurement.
{"formula": "GaS", "space_group": "P6_3/mmc", "property": "the electronic and static permittivities, Born charges and optical vibrations at Γ", "method": {"name": "a repeat of the dielectric response, starting from the crystal as relaxed in r²SCAN+rVV10", "program": "VASP 6.6.1", "run_in": "r²SCAN+rVV10", "the_first_calculation_was_run_in": "r²SCAN+rVV10", "as_run": ["VASP calculated the response to a field from finite fields, and the vibrations at Γ from displacements in r²SCAN+rVV10, for the crystal as our DFT code relaxed it."], "by_quantity": ["birefringence: r²SCAN+rVV10, of the electrons alone, at long wavelengths; in size", "refractive index: r²SCAN+rVV10, of the electrons alone, at long wavelengths"], "the_first_calculation_in_general": "Perturbation theory gives the electronic permittivity and, except in most magnets, the Born charges. Where it can't take the ground state's functional, another stands in. Harmonic vibrations give the ions' part. Against measurements, r²SCAN's electronic permittivity was typically 5% off (HSE06's 2%), at worst 31% high or 66% low, and the top frequency 3%. Across 120 crystals, r²SCAN's static permittivity was typically 4% off below 20, and 21% above. Our DFT code gives the electrons' response and force constants. A repeat uses VASP. Our own scripts take slopes where runs give only forces or Berry phases, impose symmetry and sum rules, find the modes, and apply Gonze and Lee's formulas.", "caveats": ["VASP's response to a field is on a fixed k-mesh, and unlike our DFT code's has no test of its own error."]}, "notes": ["VASP calculated the response to a field from finite fields, and the vibrations at Γ from displacements in r²SCAN+rVV10, for the crystal as our DFT code relaxed it.", "VASP's response to a field is on a fixed k-mesh, and unlike our DFT code's has no test of its own error. We set its finite fields up to 2.5 times as strong as those from which VASP warns of tunnelling."], "structure": {"cell": {"a": 3.579, "c": 15.565}, "sites": [["Ga", "4f", "1/3", "2/3", 0.1717], ["S", "4f", "1/3", "2/3", 0.6029]], "relaxed_in": "r²SCAN+rVV10", "starting_structure": "a measured one from the Crystallography Open Database"}, "values": {"electronic_permittivity": 5.88, "static_permittivity": 8.0, "refractive_index": 2.425, "birefringence": 0.317, "lowest_optical_vibration_at_Γ_in_cm⁻¹": 23, "highest_vibration_at_Γ_without_the_longitudinal_shift_in_cm⁻¹": 367, "highest_vibration_at_Γ_with_the_longitudinal_shift_in_cm⁻¹": 367}, "notes_on_the_results": {"notes": ["Electronic permittivity ε∞, with the ions held: 6.38 in the plane of a and b and 4.88 along c, with a mean of 5.88. Well below the gap and above the vibrations, the mean gives a refractive index of 2.425, and the birefringence is 0.317, with the lower index for a field along c.", "Born charges in e, as means over directions: Ga +1.82 (principal values +0.98, +2.25 and +2.25), S −1.82 (principal values −2.25, −2.25 and −0.98).", "Static permittivity, with the ions free and the cell held: 9.37 in the plane of a and b and 5.35 along c, with a mean of 8.03. Of the 2.15 that the ions add to the mean, 1.99 comes from the vibration at 296 cm⁻¹ (kinetic energy 69% S and 31% Ga). The polar vibrations' mean frequency, weighted by what each adds and taken over inverse squares, is 298 cm⁻¹.", "Optical vibrations at Γ, without the longitudinal shift, in cm⁻¹: 23 (×2), 43, 72 (×2), 75 (×2), 183, 190, 291 (×2), 292 (×2), 296* (×2), 297 (×2), 323*, 342, 365, 367. Those marked * are infrared-active. The lowest one's kinetic energy is 69% Ga and 31% S, and the highest one's 52% Ga and 48% S. With the field that a long polar wave brings, the polar vibrations reach 359 cm⁻¹ at most, so the highest frequency is still the 367 of one that isn't polar."]}, "run_times": {"this_calculation": ["VASP, r²SCAN+rVV10 finite-field permittivity and Born charges with their ground state (8 atoms, 128 k-points): 3.2 h on 16 vCPUs (Intel Xeon).", "VASP, r²SCAN+rVV10 forces in one displaced cell for Γ phonons, 4 runs (8 atoms, 128 k-points): 2.5 to 5.0 min each on 16 vCPUs, summing to 14 min.", "Together these used 55 vCPU-hours."]}}